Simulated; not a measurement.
{"formula": "C13H8Cu2N2O5", "space_group": "C2/c", "property": "orbital make-up of the electronic states", "method": {"name": "r²SCAN+rVV10, with Löwdin's projections of the states", "program": "our DFT code", "known_error": "In our tests on 61 crystals, our DFT code and VASP agreed within 0.05 eV on a centre and 1 point on a share nine times in ten, but another choice of orbitals often changes a share by 10 to 60% of itself, and typically moves a centre by 0.1 eV, or by 0.3 for an early metal's d and 0.7 for a metal's p."}, "notes": ["Our DFT code projects the states on free atoms' orbitals, made orthogonal by Löwdin's method, and our own script averages over energy, so counts and shares are approximate.", "A shell's centre is the mean energy of the middle 80% of its filled states, over all its element's atoms, and its marks are the means around their 10% and 90% points. Its count includes its share of the bonds, so a formally empty shell has one too.", "Energies are from the valence-band top, and states are counted down to −12 eV. A shell may have gaps between its marks, so its centre is a mean and needn't be a level. Weight in a distant band can pull a mark far out, and the centre too.", "The shares of the highest filled and the lowest empty state are means over any states that are degenerate with them. Those within 0.3 eV can differ, since a flatter band nearby can outweigh that state.", "The rest of the states lies in shells that aren't named, such as most elements' outer s, or in no orbital, as between the atoms. Most metals' empty p shells aren't projected on, so their neighbours' counts and shares take in part of that weight.", "The remaining notes are on the crystal's structure and ground state.", "r²SCAN binds monovalent Cu in oxides too weakly against divalent Cu and the metal, by about 0.1 eV for each Cu atom in our test against measurement. So it makes Cu₂O unstable against CuO and Cu, though the real one is stable.", "r²SCAN+rVV10 puts Cu's and Ag's filled d levels too high, so such a compound's gap is typically 0.6 to 1.1 eV too narrow, and can close."], "caution": "Some of these results are doubtful; see the notes after them.", "values": {"filled_shells": {"N 2p": {"electrons_per_atom": 3.3, "centre_eV": -5.19, "lower_mark_eV": -8.6, "upper_mark_eV": -2.0}, "H 1s": {"electrons_per_atom": 0.7, "centre_eV": -6.63, "lower_mark_eV": -10.3, "upper_mark_eV": -4.0}, "Cu 3d": {"electrons_per_atom": 9.6, "centre_eV": -1.46, "lower_mark_eV": -3.9, "upper_mark_eV": -0.3}, "C 2p": {"electrons_per_atom": 2.5, "centre_eV": -5.81, "lower_mark_eV": -9.9, "upper_mark_eV": -2.3}, "O 2p": {"electrons_per_atom": 4.7, "centre_eV": -4.53, "lower_mark_eV": -7.9, "upper_mark_eV": -1.4}}, "shares_within_0.3_eV_of_the_valence_band_top_percent": {"Cu 3d": 66, "O 2p": 19, "N 2p": 5, "C 2p": 5, "the rest": 6}, "shares_within_0.3_eV_of_the_conduction_band_bottom_percent": {"C 2p": 72, "N 2p": 11, "O 2p": 11, "Cu 3d": 2, "the rest": 4}, "shares_of_the_highest_filled_state_percent": {"Cu 3d": 64, "O 2p": 19, "N 2p": 6, "C 2p": 5, "the rest": 5}, "shares_of_the_lowest_empty_state_percent": {"C 2p": 70, "O 2p": 12, "N 2p": 11, "Cu 3d": 2, "the rest": 4}}, "structure": {"cell": {"a": 13.565, "b": 8.255, "c": 11.978, "beta": 95.89}, "sites": [["N", "8f", 0.1787, 0.0182, 0.4238], ["H", "8f", 0.0548, 0.4194, 0.435], ["H", "8f", 0.1543, 0.1317, 0.0558], ["H", "8f", 0.1744, 0.399, 0.848], ["H", "8f", 0.2166, 0.1735, 0.2997], ["Cu", "8f", 0.0603, 0.0459, 0.8262], ["C", "4e", 0, 0.1313, 0.25], ["C", "8f", 0.0962, 0.2493, 0.634], ["C", "8f", 0.1295, 0.4378, 0.4742], ["C", "8f", 0.1606, 0.3606, 0.575], ["C", "8f", 0.1961, 0.4636, 0.9254], ["C", "8f", 0.2089, 0.0553, 0.0215], ["C", "8f", 0.2429, 0.1137, 0.3775], ["O", "4e", 0, 0.2726, 0.25], ["O", "8f", 0.0135, 0.2077, 0.5846], ["O", "8f", 0.1318, 0.2034, 0.7304]], "relaxed_in": "r²SCAN+rVV10", "starting_structure": "a measured one from the Crystallography Open Database"}, "ground_state": {"method": "r²SCAN+rVV10", "program": "our DFT code", "energy_above_hull_meV_per_atom": 236, "magnetic_order": "none"}, "notes_on_the_results": {"notes": ["What a shell has below the lowest energy that is counted, as in the 2s bands of N, O and F, is left out, so its count can be short. That limit may run through a band here, so the marks and centres of H 1s may depend on it.", "The remaining notes are on the crystal's structure and ground state.", "Its volume ends 6% smaller than in the measured structure from which it began. The calculation leaves out thermal and zero-point expansion."]}, "run_times": {"this_property": ["Our DFT code, r²SCAN+rVV10 single point with density of states (60 atoms, 48 k-points, 320-point k-mesh for the density of states): 2.1 min on 16 vCPUs (AMD EPYC)."]}}